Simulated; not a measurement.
{"material": "amorphous SiO₂/largely crystalline HfO₂ with an oxide layer of 50% Ge and 50% In", "family": "dipole layers between amorphous silica and largely crystalline hafnia", "design": {"dopant": "In", "codopant": "Ge", "share": 50}, "added_cations_1e14_per_cm2": {"Ge": 3.63, "In": 3.63}, "method": "Learned potentials made this structure. NEP89 quenched the two films, and PET-MAD relaxed them, and then, with every mass set to 25 u, melted the middle of the stack at 5000 K, held it at 3200 K for 4.5 ps, cooled it to 1400 K in 9 ps and then to 100 K, and relaxed it. r²SCAN at 500 eV (PAW, Γ point, dipole correction) then relaxed it for up to 12 steps, towards 0.12 eV/Å. Atoms tagged 0 stayed where the potentials put them, and those tagged 2 moved as one body. The undoped stacks' and crystalline oxides' values were calculated beforehand in the DFT code, with the same PAW files. A threshold shift is the vacuum step of a blank, which is the same stack with a layer of HfO₂, less this stack's.", "check_against_measurements": "This method missed its check: for six elements, differences between mean shifts were 0.32 V off, where 0.25 was allowed and predicting no change gives 0.44. That supports a large change's direction, and not its size. The other quantities are unchecked. No measured shift was compared for Ge. No measured shift was compared for In.", "limits": "There is no silicon channel, gate metal or fixed charge, and the layer was put at the interface by hand. The potentials have no explicit long-range electrostatics. PET-MAD's energies favour large dipoles more than r²SCAN's do, so it probably exaggerates differences between layers. The slab's free faces can set its gap. The melt's height is fixed by an assumed volume for each oxide, which the added thickness mostly repeats.", "note": "This is one small glass. Its step scatters from glass to glass by 0.6 to 1.2 V, depending on the layer, so only the mean of many is a prediction. A state's shares are as the DFT code divides it among the atoms, and another division would give other shares.", "zero_of_the_shifts": "The blank only adds HfO₂ to HfO₂, which should shift nothing, yet its vacuum step lies 0.26 ± 0.05 V from that of the stack with no layer, for an unknown cause. So the zero of these shifts is unsure by about that much, and those from the blank were mostly more negative than the measured ones. This layer's mean shift is negative from the blank and positive from the stack with no layer, so the calculation doesn't show which way it moves a threshold.", "threshold_shift_of_all_cells_V": {"mean": -0.031, "standard_error": 0.067, "cells": 126, "mean_from_the_stack_with_no_layer": 0.234}, "r2SCAN": {"vacuum_step_hafnia_less_silica_eV": -1.179, "slab_gap_eV": 3.253, "highest_filled_state_shares": {"O": 0.95, "Si": 0.0, "Hf": 0.04, "In": 0.0, "Ge": 0.0}, "lowest_empty_state_shares": {"O": 0.57, "Si": 0.02, "Hf": 0.05, "In": 0.32, "Ge": 0.04}, "threshold_shift_V": -0.646, "largest_force_left_eV_per_angstrom": 0.231, "dopants": {"Ge": {"effective_coordination_number": 4.21, "oxygen_bond_angstrom": 1.775, "share_of_its_oxygens_on_Si": 0.35, "share_of_its_oxygens_on_Hf": 0.47}, "In": {"effective_coordination_number": 4.09, "oxygen_bond_angstrom": 2.101, "share_of_its_oxygens_on_Si": 0.29, "share_of_its_oxygens_on_Hf": 0.57}}, "Si_O_Si_bridges": 41, "oxygens_on_one_Si": 14, "O_O_bonds": 0}, "structure_from_the_learned_potentials": {"cell_angstrom": [10.5, 10.5, 29.0], "elements": "O Si O O O O O O Si Si O O O Si O O O Si O O Si O O O Si Si O Si Si Si Si O O O O O O Si Si O Si O Si O O O O O Si Si O O O Si O O O Si O O Si O Si O O Si Si O O O O O Hf O O O Hf O O O O O O O O O Hf O Hf O O O O O O O Hf O O O O O Hf O Hf O O O Hf O Hf Hf Hf O O O Hf O Hf Hf O O O Hf Hf O Hf O Hf O O Hf O O O Hf O Hf Hf Hf O Hf O O O O In Ge In Ge O O O O O In O O O O O Ge O O In Ge", "tags": "1100001100011111010100011011000110001000100101011100010010010101011010002121112222112222121221221112211112122222121211112112212221221111121221111111111111111111111111", "positions_angstrom": [[8.401, 3.166, 11.957], [0.76, 1.19, 9.344], [7.84, 9.416, 5.724], [8.157, 5.403, 7.513], [1.144, 0.239, 5.97], [3.814, 4.537, 5.711], [6.012, 8.942, 10.578], [6.619, 0.882, 9.81], [5.002, 1.686, 6.246], [2.759, 5.348, 6.673], [5.724, 2.92, 5.5], [1.57, 0.243, 10.393], [4.148, 10.326, 9.326], [5.234, 8.746, 12.015], [6.897, 5.291, 11.898], [4.949, 7.14, 12.182], [7.448, 3.324, 9.021], [8.365, 4.73, 11.523], [1.737, 1.59, 8.092], [5.988, 9.435, 13.253], [8.158, 5.497, 5.885], [0.932, 2.723, 5.772], [3.029, 6.828, 6.092], [8.984, 4.962, 10.022], [0.385, 5.544, 12.618], [9.995, 9.21, 8.776], [10.086, 8.523, 10.248], [1.117, 2.591, 11.867], [6.322, 9.556, 6.29], [4.019, 7.942, 6.708], [8.679, 4.283, 8.563], [5.256, 5.695, 10.04], [0.94, 8.715, 12.602], [1.177, 5.092, 6.572], [6.14, 9.698, 7.907], [0.122, 8.522, 5.727], [2.266, 8.16, 10.29], [4.744, 5.787, 8.57], [5.435, 4.437, 5.954], [9.903, 0.354, 8.825], [5.344, 5.66, 11.649], [5.652, 0.36, 5.629], [0.051, 3.935, 6.35], [2.748, 2.351, 11.814], [9.838, 3.474, 7.745], [5.025, 2.843, 10.29], [8.956, 8.503, 7.763], [3.823, 9.577, 11.966], [0.877, 8.018, 11.145], [6.147, 2.32, 9.207], [4.578, 7.365, 8.144], [5.369, 8.294, 5.876], [9.338, 4.465, 5.396], [0.334, 8.634, 16.772], [8.583, 6.984, 5.485], [2.973, 9.179, 6.617], [0.47, 2.435, 10.357], [1.333, 9.26, 6.574], [5.412, 1.902, 7.791], [0.119, 1.822, 12.969], [9.041, 8.372, 6.141], [5.148, 1.885, 12.823], [1.845, 1.586, 6.473], [8.99, 3.755, 14.724], [5.596, 4.886, 7.517], [4.334, 2.84, 11.803], [5.764, 10.057, 9.419], [3.397, 1.702, 6.063], [0.886, 6.424, 11.387], [3.217, 5.222, 8.256], [0.969, 8.95, 8.131], [6.674, 5.241, 5.256], [6.574, 7.767, 23.318], [9.394, 0.792, 18.089], [0.03, 6.028, 23.691], [9.933, 3.964, 17.708], [7.774, 9.935, 17.268], [9.424, 2.541, 19.998], [2.472, 9.524, 23.738], [5.277, 9.516, 23.688], [2.79, 4.269, 21.914], [0.071, 4.28, 21.728], [6.109, 7.113, 17.587], [6.745, 2.383, 19.59], [2.472, 6.018, 23.732], [8.046, 0.77, 21.927], [6.572, 0.767, 23.314], [7.718, 9.521, 23.744], [0.16, 4.324, 19.585], [0.077, 0.771, 21.731], [6.623, 6.134, 19.758], [0.022, 2.532, 23.682], [2.796, 0.769, 21.923], [4.466, 4.035, 18.158], [5.327, 7.761, 21.73], [8.049, 7.774, 21.934], [3.226, 10.092, 16.68], [1.144, 6.06, 19.135], [5.463, 3.615, 15.47], [5.32, 4.266, 21.722], [2.466, 2.523, 23.733], [7.234, 1.349, 17.018], [5.469, 0.672, 19.627], [9.684, 9.585, 20.164], [5.863, 0.66, 14.231], [0.079, 7.785, 21.738], [1.847, 0.668, 18.108], [8.043, 4.275, 21.921], [3.91, 6.018, 22.205], [7.713, 2.52, 23.733], [9.161, 6.024, 22.218], [1.322, 4.273, 23.311], [2.991, 2.37, 18.403], [5.326, 0.763, 21.727], [4.305, 9.53, 20.165], [5.275, 6.012, 23.683], [5.308, 7.832, 19.474], [8.299, 5.941, 16.381], [10.196, 7.666, 19.647], [5.295, 7.684, 15.776], [5.271, 2.519, 23.68], [6.648, 9.637, 18.975], [1.387, 9.497, 15.867], [1.328, 7.774, 23.321], [1.323, 0.773, 23.316], [8.609, 7.616, 18.452], [3.912, 9.52, 22.21], [7.718, 6.017, 23.742], [9.156, 2.524, 22.208], [3.991, 6.328, 19.826], [0.028, 9.532, 23.702], [3.907, 2.52, 22.204], [4.202, 2.478, 20.112], [7.257, 4.403, 18.149], [6.395, 9.418, 15.92], [8.274, 2.56, 18.192], [4.2, 0.594, 15.343], [6.568, 4.268, 23.31], [0.248, 0.771, 19.477], [9.165, 9.524, 22.222], [2.797, 7.772, 21.926], [5.762, 4.207, 19.646], [1.431, 2.722, 19.61], [9.359, 5.837, 20.158], [4.417, 4.449, 12.224], [2.668, 3.312, 16.6], [10.21, 5.266, 15.928], [2.973, 9.734, 10.446], [7.12, 4.768, 15.037], [7.584, 6.21, 18.085], [9.36, 9.064, 16.375], [0.817, 7.056, 16.453], [3.59, 8.459, 15.086], [4.351, 0.875, 18.002], [0.808, 6.035, 14.123], [1.78, 7.99, 14.292], [3.773, 5.974, 16.344], [9.269, 5.569, 12.577], [6.089, 6.426, 14.595], [3.946, 8.428, 17.734], [0.823, 8.728, 18.33], [4.144, 4.247, 16.387], [7.798, 1.339, 14.056], [1.001, 4.106, 12.373], [2.704, 6.722, 18.02], [8.997, 2.42, 13.447]]}, "structure_after_r2SCAN": {"cell_angstrom": [10.5, 10.5, 29.0], "elements": "O Si O O O O O O Si Si O O O Si O O O Si O O Si O O O Si Si O Si Si Si Si O O O O O O Si Si O Si O Si O O O O O Si Si O O O Si O O O Si O O Si O Si O O Si Si O O O O O Hf O O O Hf O O O O O O O O O Hf O Hf O O O O O O O Hf O O O O O Hf O Hf O O O Hf O Hf Hf Hf O O O Hf O Hf Hf O O O Hf Hf O Hf O Hf O O Hf O O O Hf O Hf Hf Hf O Hf O O O O In Ge In Ge O O O O O In O O O O O Ge O O In Ge", "tags": "1100001100011111010100011011000110001000100101011100010010010101011010002121112222112222121221221112211112122222121211112112212221221111121221111111111111111111111111", "positions_angstrom": [[8.632, 3.219, 12.037], [0.783, 1.16, 9.336], [7.84, 9.416, 5.724], [8.157, 5.403, 7.513], [1.144, 0.239, 5.97], [3.814, 4.537, 5.711], [6.067, 8.941, 10.548], [6.653, 0.903, 9.799], [5.002, 1.686, 6.246], [2.759, 5.348, 6.673], [5.724, 2.92, 5.5], [1.611, 0.216, 10.387], [4.197, 10.381, 9.398], [5.35, 8.7, 11.991], [7.052, 5.3, 11.832], [5.056, 7.103, 12.189], [7.448, 3.324, 9.021], [8.536, 4.744, 11.521], [1.737, 1.59, 8.092], [6.169, 9.376, 13.205], [8.158, 5.497, 5.885], [0.932, 2.723, 5.772], [3.029, 6.828, 6.092], [9.064, 4.952, 9.996], [0.614, 5.571, 12.438], [9.995, 9.21, 8.776], [10.097, 8.514, 10.224], [1.301, 2.572, 11.784], [6.322, 9.556, 6.29], [4.019, 7.942, 6.708], [8.679, 4.283, 8.563], [5.328, 5.721, 10.02], [1.089, 8.672, 12.427], [1.177, 5.092, 6.572], [6.14, 9.698, 7.907], [0.122, 8.522, 5.727], [2.358, 8.15, 10.154], [4.744, 5.787, 8.57], [5.435, 4.437, 5.954], [9.903, 0.354, 8.825], [5.485, 5.636, 11.617], [5.652, 0.36, 5.629], [0.051, 3.935, 6.35], [2.921, 2.325, 11.753], [9.838, 3.474, 7.745], [5.031, 2.93, 10.159], [8.956, 8.503, 7.763], [3.872, 9.452, 12.0], [0.95, 7.977, 10.988], [6.165, 2.328, 9.17], [4.578, 7.365, 8.144], [5.369, 8.294, 5.876], [9.338, 4.465, 5.396], [1.012, 9.19, 16.188], [8.583, 6.984, 5.485], [2.973, 9.179, 6.617], [0.56, 2.422, 10.321], [1.333, 9.26, 6.574], [5.412, 1.902, 7.791], [0.409, 1.807, 12.938], [9.041, 8.372, 6.141], [5.448, 1.882, 12.538], [1.845, 1.586, 6.473], [9.531, 3.828, 14.724], [5.596, 4.886, 7.517], [4.48, 2.855, 11.705], [5.801, 10.08, 9.415], [3.397, 1.702, 6.063], [0.906, 6.377, 11.093], [3.217, 5.222, 8.256], [0.969, 8.95, 8.131], [6.674, 5.241, 5.256], [7.49, 8.329, 22.82], [10.101, 1.382, 17.574], [0.946, 6.59, 23.194], [10.741, 4.47, 17.321], [8.521, 10.381, 16.927], [10.257, 3.11, 19.518], [3.388, 10.086, 23.241], [6.192, 10.078, 23.19], [3.706, 4.831, 21.417], [0.987, 4.842, 21.23], [6.93, 7.659, 17.103], [7.589, 3.106, 19.328], [3.388, 6.58, 23.235], [8.962, 1.332, 21.43], [7.488, 1.329, 22.817], [8.634, 10.082, 23.247], [1.046, 4.878, 19.125], [0.993, 1.333, 21.234], [7.563, 6.71, 19.268], [0.938, 3.093, 23.184], [3.712, 1.331, 21.426], [5.259, 4.503, 17.63], [6.243, 8.323, 21.232], [8.965, 8.336, 21.436], [3.778, 10.432, 16.425], [2.026, 6.578, 18.55], [6.234, 4.046, 14.919], [6.236, 4.828, 21.224], [3.382, 3.085, 23.236], [7.654, 1.712, 17.247], [6.39, 1.297, 19.048], [10.569, 10.143, 19.636], [6.298, 0.786, 13.977], [0.995, 8.347, 21.241], [2.53, 1.198, 17.667], [8.959, 4.837, 21.424], [4.826, 6.58, 21.707], [8.629, 3.082, 23.236], [10.077, 6.586, 21.72], [2.238, 4.834, 22.814], [3.807, 2.855, 17.935], [6.241, 1.325, 21.229], [5.198, 10.108, 19.692], [6.191, 6.574, 23.186], [6.204, 8.444, 19.042], [9.153, 6.479, 15.933], [11.081, 8.239, 19.108], [6.03, 8.153, 15.302], [6.187, 3.081, 23.183], [7.523, 10.019, 18.677], [2.037, 10.097, 15.306], [2.244, 8.336, 22.824], [2.239, 1.335, 22.818], [9.471, 8.204, 17.939], [4.828, 10.082, 21.712], [8.634, 6.579, 23.245], [10.072, 3.086, 21.71], [4.991, 6.654, 19.418], [0.944, 10.094, 23.205], [4.823, 3.082, 21.706], [5.051, 3.015, 19.599], [7.986, 4.948, 17.589], [7.042, 9.946, 15.623], [8.977, 3.127, 17.852], [4.718, 0.963, 15.088], [7.484, 4.83, 22.812], [0.99, 1.38, 18.975], [10.081, 10.086, 21.724], [3.713, 8.334, 21.429], [6.521, 4.883, 19.152], [2.276, 3.271, 19.149], [10.277, 6.421, 19.651], [4.56, 4.438, 12.201], [3.425, 3.77, 16.117], [11.027, 5.671, 15.632], [3.018, 9.717, 10.459], [7.94, 5.243, 14.687], [8.417, 6.777, 17.589], [10.036, 9.676, 15.867], [1.416, 7.642, 15.755], [4.14, 8.755, 14.926], [5.016, 1.277, 17.624], [1.343, 6.098, 13.77], [2.429, 8.354, 13.898], [4.606, 6.383, 15.837], [9.459, 5.616, 12.573], [6.919, 6.89, 14.217], [4.727, 8.842, 17.45], [1.651, 9.221, 17.705], [4.926, 4.644, 15.852], [8.216, 1.421, 14.115], [1.126, 4.104, 12.17], [3.758, 7.011, 17.634], [9.385, 2.524, 13.5]]}, "run_times": ["melt and quench of 2 cells with the learned potential PET-MAD, 64 runs (166 atoms): 2,093 to 8,731 s each on 4 vCPUs (AMD EPYC, Intel Xeon).", "r²SCAN relaxation, 128 runs (166 atoms): 123 to 1,197 s each on 16 vCPUs (AMD EPYC, Intel Xeon).", "HSE06 single point, 4 runs (166 atoms): 577 to 977 s each on 16 vCPUs (AMD EPYC, Intel Xeon)."]}